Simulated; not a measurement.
{"property": "core-level binding energies and their shifts (XPS)", "surface": "bare anatase TiO₂(101)", "species": "TaCl5 (tantalum pentachloride), adsorbed whole. Its Ta is bonded to 1 O of the surface; 2 of its Cl are each bonded to 1 Ti of the surface.", "structure_from": "r²SCAN+rVV10 in our DFT code relaxed it, after a search with a learned potential. It's the lowest structure found in which the adsorbate stays whole, and its reactions, which may lead lower, weren't searched for. In that functional it lies at -2.13 eV from the clean slab and the free adsorbate.", "series": ["Core levels after adsorption of compounds of Ta on bare anatase TiO₂(101), changing the ligands", "Core levels after adsorption of the compounds MCl5 on bare anatase TiO₂(101), changing the central atom M", "Core levels after adsorption of TaCl5 on bare oxides, changing the oxide"], "slab": "The slab was cut from the bulk crystal, with 4 corrugated layers, of which the lowest is held. Its back is bare and relaxed. Here its cell has 96 O, 48 Ti, Ta and 5 Cl in all, on 1.16 nm², which makes 0.86 of the added species per nm².", "definition": "A binding energy is the energy that takes one electron out of that atom's core shell, with the other electrons relaxed and the nuclei held, as in the main line of an X-ray photoelectron spectrum (XPS). It counts from the clean face's vacuum level, with the substrate's own lines held where they are on the clean face, as spectra are aligned in practice. A measured spectrum counts from the sample's Fermi level, and so lies several eV lower, so it's the distances between the lines here, the substrate's included, that compare with one. A shift is this line less the other, so that a positive one is a higher binding energy. Its initial-state part is the change in the depth of the shell's Kohn–Sham level without a hole, and its final-state part is the rest, which is negative where the hole is better screened. Satellites, multiplets and vibrations are left out.", "method": "Plane-wave PAW DFT in VASP 6.6.1, in r²SCAN, HSE06 and PBEsol, all on that one structure, with a cutoff of 450 eV, real-space projectors, Gaussian smearing of 0.05 eV, the Γ point, and the Coulomb kernel cut off across the vacuum. The PAW files are O, Ti_sv, Ta_pv and Cl_GW. Each energy is the difference of two self-consistent total energies, with and without the hole (ΔSCF). The hole is spherical and has no spin, and the rest of the core is frozen. The runs have no spin. The electron leaves the slab. Our own classical correction turns the thin slab, with a hole in every cell, into a thick solid with one hole. It treats the hole as a charge in a layered dielectric (after Komsa and Pasquarello, Phys. Rev. Lett. 110, 095505, 2013), whose permittivity is the slab's own answer to a field in r²SCAN. With a hole the bands' fillings are held, with few or no empty bands, so VASP's warnings of too few bands and of their order are expected. The energy is minimised until a step gains under 3 meV, or for at most 16 steps (twice, if those still gain over 30), in PBEsol from the ground state's orbitals, and then in each other functional from the last one's. That aims at the state which grows out of the ground state, though where the hole pulls an empty level down, electrons can drift into it. Charges are Bader's, from critic2, and count the hole's own. They're only a rough guide to a shift, since a hole makes its atom's basin swell, and the border between two atoms of one element moves easily. So a species' gain of Bader electrons overstates what the hole draws from the slab, most of all where its atom is bonded to the surface. A bond here is a distance within about 0.4 Å of the sum of two covalent radii.", "scale": "The calculation gives only differences, so each functional is made to match one measured line of each element, which no shift depends on: Ta 4f7/2 at 21.6 eV from the Fermi level in tantalum (as given by the X-Ray Data Booklet), with HSE06 made to match r²SCAN on TaCl5 gas instead; Cl 2p3/2 at 207.39 eV in HCl gas (as given by Beach, 1985); Ti 2p3/2 at 453.8 eV from the Fermi level in titanium (as given by the X-Ray Data Booklet), with HSE06 made to match r²SCAN on TiCl4 gas instead; O 1s at 539.9 eV in H2O gas (as given by Ozaki et al., 2016). ", "known_errors": "Our lab check was on OH, water and small molecules on oxides, half of them on TiO₂. r²SCAN missed 14 measured shifts between two lines of one element in one sample by 0.30 eV on average, or 11% of their mean size (HSE06 by 0.31 eV and PBEsol by 0.29 eV), and by 1.1 at most, and had the right sign in 14 of the 14 of 0.2 eV or more. It missed 4 distances between lines of unlike elements by 0.34 eV on average, or 0.16% (HSE06 by 0.26 eV and PBEsol by 0.53 eV), and by 0.5 at most. That met our own marks. It had no case like this one, with such a species on this sort of substrate, so these values' errors may be larger. A transition metal's own line in a compound is less sure: r²SCAN missed 6 measured shifts of Ti, Cr, Fe and Co between gases by 0.45 eV on average, or 18% (HSE06 by 0.30 eV). The scale of Ta and Ti is set in a metallic crystal, and carries over to other materials less well. On such scales r²SCAN's binding energies of gases were off from measurements by -0.1 to +0.1 eV for Sn, -1.2 to -0.3 eV for Ti, -1.1 to -0.3 eV for Cr, +0.3 to +0.4 eV for Fe and +0.2 to +0.9 eV for Co (at most 0.3%), and no other element was tested. A distance between such a line and another element's has that error too, and shifts between like compounds should be surer. On the molecules by which we chose the PAW files, r²SCAN's shifts differed on average from those of all-electron PySCF, whose whole core relaxes, by 0.19 eV for Ta (6%; 3 molecules; 0.07 eV in the final-state part alone), 0.09 eV for Cl (3%; 7 molecules; 0.03 eV in the final-state part alone), 0.09 eV for Ti (3%; 3 molecules; 0.10 eV in the final-state part alone) and 0.03 eV for O (2%; 8 molecules; 0.05 eV in the final-state part alone). In tests on a few insulators and semiconductors, a line moved by 0.03 eV on average and 0.16 at most with the holes twice as far apart, at the same coverage (21 holes, in PBEsol); by 0.03 eV on average and 0.10 at most with a thicker slab (9 holes, in PBEsol); by 0.01 eV on average and 0.08 at most with a finer k-mesh (15 holes, in PBEsol); by 0.03 eV on average and 0.13 at most with a cutoff of 600 eV and exact projectors (9 holes, in r²SCAN). Between our thin slabs of one compound, the distance of the substrate's own lines from each other varies by up to about 0.4 eV (0.7 in SrTiO₃). No shift of a surface species from a free molecule was checked against measurements, and such a one also has the error of the face's vacuum level. The lines are for this coverage, and include the field of the species in the other cells. In three PBEsol tests outside metals, a quarter of the coverage moved a line by 0.14 to 0.37 eV, or 14 to 27% of the species' change to the vacuum level. A line also depends on its structure: bonds 0.02 Å shorter moved one molecule's Hf 4f by 0.22 eV.", "substrate": {"about": "Its own lines are of a hole on one atom near the clean slab's middle, which is only 6 Å under its outermost atoms, moved by their initial-state shifts to the mean of that element's atoms there.", "binding_energy_eV": {"Ti 2p3/2": {"r²SCAN": 463.4, "HSE06": 463.7, "PBEsol": 462.98}, "O 1s": {"r²SCAN": 535.58, "HSE06": 535.64, "PBEsol": 535.67}}, "electronic_permittivity_in_the_slab's_middle_in_r²SCAN": 5.4, "change_of_the_vacuum_level_from_the_clean_face's_in_r²SCAN_eV": 0.71}, "lines": [{"line": "Ta 4f7/2", "atom": "Ta1", "which_is": "Ta in TaCl5, bonded to 5 Cl, and to O of the surface", "atoms_like_it_with_itself": 1, "bond_lengths_ang": {"Cl": [2.3, 2.3, 2.3, 2.48, 2.48], "surface O": [1.99]}, "height_over_the_clean_face's_outermost_heavy_atom_ang": 2.0, "binding_energy_eV": {"r²SCAN": 32.25, "HSE06": 32.37, "PBEsol": 31.58}, "shifts": [{"from": "free TaCl5's Ta bonded to 5 Cl", "eV": {"r²SCAN": -1.6, "HSE06": -1.48, "PBEsol": -1.67}, "initial-state_part_in_r²SCAN_eV": -0.29, "final-state_part_in_r²SCAN_eV": -1.31}], "in_r²SCAN": {"bader_charge_without_and_with_the_hole_e": [2.61, 2.33], "species'_gain_of_bader_electrons_with_the_hole": 0.34, "correction_for_the_hole's_images_already_included_eV": 3.61}}, {"line": "Cl 2p3/2", "atom": "Cl2", "which_is": "Cl in TaCl5, bonded to Ta, and to Ti of the surface", "atoms_like_it_with_itself": 2, "bond_lengths_ang": {"Ta": [2.48], "surface Ti": [2.62]}, "height_over_the_clean_face's_outermost_heavy_atom_ang": 1.6, "binding_energy_eV": {"r²SCAN": 203.98, "HSE06": 204.06, "PBEsol": 203.95}, "shifts": [{"from": "free TaCl5's Cl bonded to Ta (the mean of 5 such atoms, at 205.97 eV in r²SCAN, which lie from 205.54 to 206.26)", "eV": {"r²SCAN": -1.99, "HSE06": -1.95, "PBEsol": -2.01}, "initial-state_part_in_r²SCAN_eV": -0.77, "final-state_part_in_r²SCAN_eV": -1.22}], "in_r²SCAN": {"bader_charge_without_and_with_the_hole_e": [-0.61, 0.04], "species'_gain_of_bader_electrons_with_the_hole": 0.18, "correction_for_the_hole's_images_already_included_eV": 3.53}}, {"line": "Cl 2p3/2", "atom": "Cl3", "which_is": "Cl in TaCl5, bonded to Ta", "atoms_like_it_with_itself": 1, "bond_lengths_ang": {"Ta": [2.3]}, "height_over_the_clean_face's_outermost_heavy_atom_ang": 4.2, "binding_energy_eV": {"r²SCAN": 203.83, "HSE06": 203.92, "PBEsol": 203.83}, "shifts": [{"from": "free TaCl5's Cl bonded to Ta (the mean of 5 such atoms, at 205.97 eV in r²SCAN, which lie from 205.54 to 206.26)", "eV": {"r²SCAN": -2.14, "HSE06": -2.08, "PBEsol": -2.14}, "initial-state_part_in_r²SCAN_eV": -0.93, "final-state_part_in_r²SCAN_eV": -1.21}], "in_r²SCAN": {"bader_charge_without_and_with_the_hole_e": [-0.5, 0.11], "species'_gain_of_bader_electrons_with_the_hole": 0.24, "correction_for_the_hole's_images_already_included_eV": 3.79}}, {"line": "Cl 2p3/2", "atom": "Cl4", "which_is": "Cl in TaCl5, bonded to Ta", "atoms_like_it_with_itself": 2, "bond_lengths_ang": {"Ta": [2.3]}, "height_over_the_clean_face's_outermost_heavy_atom_ang": 2.4, "binding_energy_eV": {"r²SCAN": 204.21, "HSE06": 204.29, "PBEsol": 204.18}, "shifts": [{"from": "free TaCl5's Cl bonded to Ta (the mean of 5 such atoms, at 205.97 eV in r²SCAN, which lie from 205.54 to 206.26)", "eV": {"r²SCAN": -1.76, "HSE06": -1.71, "PBEsol": -1.79}, "initial-state_part_in_r²SCAN_eV": -0.56, "final-state_part_in_r²SCAN_eV": -1.2}], "in_r²SCAN": {"bader_charge_without_and_with_the_hole_e": [-0.5, 0.1], "species'_gain_of_bader_electrons_with_the_hole": 0.17, "correction_for_the_hole's_images_already_included_eV": 3.65}}, {"line": "Ti 2p3/2", "atom": "Ti5", "which_is": "surface Ti bonded to 5 O, and to Cl of the species", "atoms_like_it_with_itself": 2, "bond_lengths_ang": {"O": [1.82, 1.85, 1.95, 1.96, 2.08], "species Cl": [2.62]}, "height_over_the_clean_face's_outermost_heavy_atom_ang": -0.7, "doubt": "Its energy was slow to settle, probably as electrons drifted into a level that the hole pulls down. So every functional's value may include some or all of that transfer, and a measured line may be split, or lie higher. ", "binding_energy_eV": {"r²SCAN": 463.3, "HSE06": 463.57, "PBEsol": 462.87}, "shifts": [{"from": "the substrate's own line", "eV": {"r²SCAN": -0.1, "HSE06": -0.13, "PBEsol": -0.11}, "initial-state_part_in_r²SCAN_eV": -0.21, "final-state_part_in_r²SCAN_eV": 0.11}], "in_r²SCAN": {"bader_charge_without_and_with_the_hole_e": [2.28, 2.07], "correction_for_the_hole's_images_already_included_eV": 3.25}}, {"line": "O 1s", "atom": "O6", "which_is": "surface O bonded to 2 Ti, and to Ta of the species", "atoms_like_it_with_itself": 1, "bond_lengths_ang": {"Ti": [2.0, 2.05], "species Ta": [1.99]}, "height_over_the_clean_face's_outermost_heavy_atom_ang": 0.1, "binding_energy_eV": {"r²SCAN": 536.17, "HSE06": 536.26, "PBEsol": 536.21}, "shifts": [{"from": "the substrate's own line", "eV": {"r²SCAN": 0.59, "HSE06": 0.61, "PBEsol": 0.54}, "initial-state_part_in_r²SCAN_eV": 0.41, "final-state_part_in_r²SCAN_eV": 0.18}], "in_r²SCAN": {"bader_charge_without_and_with_the_hole_e": [-1.21, -0.78], "correction_for_the_hole's_images_already_included_eV": 3.4}}], "agreement_of_the_functionals": {"shifts_whose_sign_they_agree_on": 5, "shifts_whose_sign_they_disagree_on": 0, "other_shifts_within_0.1_eV_of_zero_in_one_or_more": 1, "their_mean_span": "0.08 eV, or 6% of the shifts' mean size"}, "clean_face's_top_atoms'_binding_energies_in_r²SCAN_eV": ["O bonded to 2 Ti, 0.0 Å deep: 535.58", "Ti bonded to 5 O, 0.9 Å deep: 463.26", "O bonded to 3 Ti, 0.6 Å deep: 535.92", "Ti bonded to 6 O, 1.4 Å deep: 463.46", "O bonded to 3 Ti, 1.4 Å deep: 535.66", "O bonded to 3 Ti, 2.4 Å deep: 536.18"], "structure": {"about": "In Å, with z along the outward normal. The atoms with lines are numbered, and the rest of the species and the slab's nearest atoms follow.", "cell_ang": [[11.325, 0.0, 0.0], [0.0, 10.247, 0.0], [0.0, 0.0, 28.0]], "atoms": ["Ta1 0.00 0.00 0.00", "Cl2 -1.69 1.76 -0.44", "Cl3 0.00 0.74 2.18", "Cl4 1.68 -1.53 0.36", "Ti5 -1.91 2.97 -2.75", "O6 0.00 -0.42 -1.94", "Cl -1.68 -1.53 0.36", "Cl 1.69 1.76 -0.44", "O -1.87 4.62 -1.98", "O -1.94 3.95 -4.33", "O -3.79 2.48 -2.68", "O 0.00 2.53 -2.87", "Ti 0.00 -2.17 -2.91", "Ti 0.00 0.76 -3.62", "O -1.89 1.04 -3.51", "O 0.00 -1.18 -4.37", "Ti 1.91 2.97 -2.75", "Ti -1.91 5.75 -3.41", "O 1.89 1.04 -3.51", "O -1.88 -2.60 -2.69", "O 1.88 -2.60 -2.69", "Ti -3.78 0.65 -3.46", "O 3.79 2.48 -2.68", "O 1.87 4.62 -1.97", "O 3.78 -0.51 -2.04", "O -3.78 -0.51 -2.04"]}, "run_times": ["the ground state of a slab in VASP, in PBEsol and then r²SCAN and then HSE06, with its answer to a field (150 atoms): 5,247 s on 16 vCPUs (AMD EPYC).", "a core hole of a slab in VASP, in PBEsol and then r²SCAN and then HSE06, 6 runs (150 atoms): 2,031 to 2,810 s each on 16 vCPUs (AMD EPYC, Intel Xeon)."]}